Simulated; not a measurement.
{"formula": "WMo2Te6", "space_group": "P-6m2", "property": "band gap", "method": {"name": "HSE06, without phonons or spin–orbit coupling, but for the values that name the coupling", "program": "dft", "known_error": "In our tests on 150 semiconductors to which it gave 1 to 4 eV, HSE06 missed the measured gap by 0.3 eV on average, and was up to about 1 eV too narrow in ionic ones."}, "notes": ["HSE06's band edges were sought on its k-mesh, at points where the ground state's bands lie at or near their edges, and where its own levels pointed to a narrower gap. So a place that symmetry doesn't fix is usually taken from those bands, and is only rough.", "The change that spin–orbit coupling makes to the gap is from HSE06 made self-consistent with it.", "In our tests on 16 gaps under 4 eV, HSE06 with the coupling was 0.2 eV narrower than measured on average, and it can be 1 eV narrower in an ionic crystal.", "Coordinates of k are in the reciprocal axes of the conventional cell."], "structure": {"cell": {"a": 3.539, "c": 22.032}, "sites": [["W", "1a", 0, 0, 0], ["Mo", "2h", "1/3", "2/3", 0.3223], ["Te", "2g", 0, 0, 0.2408], ["Te", "2g", 0, 0, 0.4037], ["Te", "2h", "1/3", "2/3", 0.0817]], "relaxed_in": "r²SCAN+rVV10", "starting_structure": "a calculated one from the Alexandria database"}, "values": {"band_gap_eV": 1.24, "gap_type": "indirect", "valence_top_at": "H", "conduction_bottom_at": "near k = (0.2, 0.2, 0)", "least_direct_gap_eV": 1.31, "least_direct_gap_at": "H", "band_gap_with_spin_orbit_eV": 0.91, "least_direct_gap_with_spin_orbit_eV": 0.95}, "ground_state": {"method": "r²SCAN+rVV10", "program": "dft", "energy_above_hull_meV_per_atom": 22, "band_gap_eV": 0.95, "band_gap_with_spin_orbit_eV": 0.69, "magnetic_order": "none"}, "run_times": {"this_property": ["HSE06 single point with band energies, 2 runs (9 atoms): 18 s (25 k-points, bands at 2 k-points) and 88 s (128 k-points, bands at 4 k-points) on 16 vCPUs (AMD EPYC).", "HSE06 single point (9 atoms, 128 k-points): 76 s on 16 vCPUs (AMD EPYC).", "HSE06+SOC single point with band energies (9 atoms, 25 k-points, bands at 2 k-points): 2.2 min on 16 vCPUs (AMD EPYC).", "Together these used 83 vCPU-minutes."]}}